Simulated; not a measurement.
{"step": "HCHO* → HCO* + H*", "face": "Ru(10-15)", "about": "Part of a network of reactions for the thermal atomic layer deposition of Ru on itself. The slab was cut from the crystal at rev-vdW-DF2's lattice (a = 2.711, c = 4.276 Å), and is 7.2 Å thick, with its lowest 50% of atoms held. It has narrow (0001) terraces, between steps of both close-packed sorts. In rev-vdW-DF2's tests of this slab with Cl, CO and an adatom, a finer k-mesh than the energies' moved an energy of adsorption by up to 0.01 eV (0.6%), a wider cell (where the site was the same) by 0.01 eV (0.6%), and more held layers by 0.13 eV (7.0%), where the percentages are of those energies' mean size.", "method": "Plane-wave PAW DFT in our DFT code. rev-vdW-DF2 made the structures and vibrations, from starts that learned potentials proposed, and r²SCAN+rVV10, optB88-vdW and RPBE are single points on those structures. optB88-vdW is close kin to rev-vdW-DF2, so their agreement shows little, and RPBE has no dispersion, so it binds large fragments too weakly. A star marks what is adsorbed. Each fragment is alone in its cell on a clean face, where a film that grows is crowded and rough. Energies are electronic, with no zero-point energy unless they say so. The slab is Ru80, with its lowest 40 atoms held, in a cell of 1.35 nm² by 22.5 Å, with a dipole correction. Its k-mesh is 2×2 shifted for structures and 3×3 for energies, which are extrapolated from a Gaussian smearing of 0.2 eV. Each energy had a search for lower electronic states. rev-vdW-DF2's also tested for a magnet, and the other methods have spin only where it found one. Wavenumbers are with the slab held still, so by the reduced mass the stretch of a bond to one of its atoms is too low, by up to about half where that atom is much the lighter. Reactants and products are each at their lowest found, and apart, from runs that aren't among those timed here. Free molecules and solids were relaxed in rev-vdW-DF2 too, in cells and meshes of their own, and each method has one cutoff for them and the slab. Atoms count as bonded within 1.22 times the sum of their covalent radii plus 0.1 Å, and hollows of different stacking aren't told apart.", "search": "The learned potential PET-MAD began 18 scans and 40 guesses with the bonds half made, and refined the lowest, which it also tried at 24 other places. Another learned potential climbed from 32 copies of the lowest tops. DFT tried 3 of the lowest paths, and a lower one may exist. Moves between sites and conformers are taken to be faster than the step. One calculator jumped between all these structures, which is the likely cause of any warning on its trajectory's energy.", "known_errors": ["Against 15 barriers of small molecules on Ru, Rh, Ir and NiAl, derived from measurements (three are those of functionals that match molecular beams, one of them RPBE), the mean absolute error was 0.41 eV (46% of the mean size) in rev-vdW-DF2, 0.50 (55%) in r²SCAN+rVV10, 0.35 (39%) in optB88-vdW and 0.16 (18%) in RPBE. On average rev-vdW-DF2 put the 7 from the gas 0.56 eV (77%) too low, the 5 splittings on the surface 0.29 eV (31%) too low and the 3 recombinations 0.28 eV (22%) too high. In rev-vdW-DF2, 29 differences between them of over 0.2 eV (0.87 on average) were 58% off, and 86% had the right sign. So rev-vdW-DF2 missed our pass mark (0.2 eV and 25%, with differences under 50% off and 85% right in sign). RPBE met it. Trends between faces are barely tested. No measured case had a halogen, a precursor or a large ligand, or was on Mo or a silicide.", "A random 162 steps were searched again on PET-MAD alone, about three times as hard and from another seed. In rev-vdW-DF2 its top was over 0.1 eV lower (about 14% of a typical barrier) in 24, and that much higher in 11. Only 10 of the lower ones were converged saddles that lead to the products, and those were at most 0.5 eV lower.", "As a test of the program alone, VASP made r²SCAN+rVV10 single points on the same structures for 1099 steps of smaller fragments without spin. Its barriers differed from our DFT code's by a mean 0.004 eV (0.6% of their mean size), and by at most 0.03."], "outcome": "The top is a saddle that was converged on DFT's forces, with a negative curvature along its mode. DFT relaxations from its two sides gave the structures before and after it. Those could stop at 0.05 eV/Å, so either may be a shelf and no true minimum.", "top_above_the_reactants_eV": {"rev-vdW-DF2": 0.22, "r²SCAN+rVV10": 0.19, "optB88-vdW": 0.27, "RPBE": 0.26, "range": "0.08 eV, 34% of their mean size (0.08 eV without RPBE)"}, "top_above_the_free_molecule_eV": {"rev-vdW-DF2": -1.59, "r²SCAN+rVV10": -1.87, "optB88-vdW": -1.52, "RPBE": -0.94, "range": "0.93 eV, 63% of their mean size (0.35 eV without RPBE)", "signs": "agree"}, "reaction_energy_eV": {"rev-vdW-DF2": -0.52, "r²SCAN+rVV10": -0.66, "optB88-vdW": -0.37, "RPBE": -0.17, "range": "0.49 eV, 114% of their mean size (0.29 eV without RPBE)", "signs": "agree"}, "rates": {"about": "By transition-state theory, at kT/h over the highest in free energy of the top and the two sides, with no tunnelling, diffusion or count of equivalent paths. Where two fragments meet, a constant is per site, and is to be multiplied by both coverages. The adsorbate's atoms vibrate harmonically on a rigid slab, with imaginary modes and those under 50 cm⁻¹ raised to that, which understates the entropy of what is loosely bound.", "°C": [200, 300, 400], "forward": {"rev-vdW-DF2_zero_point_change_to_the_top_eV": -0.12, "rev-vdW-DF2_prefactor_over_the_top_at_300_°C_per_s": "8.0e+12", "log10_rate_constant_per_s": {"rev-vdW-DF2": [11.8, 12.0, 12.2], "r²SCAN+rVV10": [12.1, 12.3, 12.4], "optB88-vdW": [11.3, 11.6, 11.9], "RPBE": [11.4, 11.7, 11.9], "range": [0.8, 0.7, 0.5], "range_without_RPBE": [0.8, 0.7, 0.5]}}, "backward": {"rev-vdW-DF2_zero_point_change_to_the_top_eV": 0.05, "rev-vdW-DF2_prefactor_over_the_top_at_300_°C_per_s": "2.8e+13", "log10_rate_constant_per_s": {"rev-vdW-DF2": [4.9, 6.5, 7.5], "r²SCAN+rVV10": [3.8, 5.5, 6.8], "optB88-vdW": [6.1, 7.4, 8.3], "RPBE": [8.3, 9.2, 9.9], "range": [4.5, 3.7, 3.1], "range_without_RPBE": [2.3, 1.9, 1.5]}}, "from_the_gas": {"about": "Of an ideal gas that is trapped at every collision, and then either leaves or takes this step, on 15 sites a nm².", "collisions_per_site_and_s_at_10_Pa": [15000.0, 13000.0, 12000.0], "log10_chance_per_collision": {"rev-vdW-DF2": [0.0, 0.0, 0.0], "r²SCAN+rVV10": [0.0, 0.0, 0.0], "optB88-vdW": [0.0, 0.0, 0.0], "RPBE": [0.0, 0.0, 0.0], "range": [0.0, 0.0, 0.0], "range_without_RPBE": [0.0, 0.0, 0.0]}}}, "in_rev-vdW-DF2": {"apart": {"HCHO*": "C to 1 Ru; O to 1 Ru", "HCO*": "C to 3 Ru; H to 1 Ru; O to 2 Ru", "H*": "H to 2 Ru"}, "along_the_path": {"before": {"eV_against_the_top_on_the_structures_mesh": -0.21, "parting_C1–H2_Å": 1.11, "bonded": "C to 1 Ru; O to 1 Ru"}, "top": {"eV_against_the_top_on_the_structures_mesh": 0.0, "parting_C1–H2_Å": 1.6, "bonded": "C to 1 Ru; H to 1 Ru; O to 1 Ru"}, "after": {"eV_against_the_top_on_the_structures_mesh": -0.34, "parting_C1–H2_Å": 2.79, "bonded": "C to 1 Ru; H to 3 Ru; O to 1 Ru"}}, "at_the_top": {"bonds_to_the_slab_Å": {"C1–Ru(s)": [2.0], "H2–Ru(s)": [1.69], "O4–Ru(s)": [2.09]}, "own_bonds_Å": {"C1–H3": 1.11, "C1–O4": 1.27}, "bader_charge_e": -0.45, "bader_charges_e": {"C1": 0.62, "H2": -0.09, "H3": 0.07, "O4": -1.06}, "work_function_eV": {"clean": 4.87, "with_it": 4.84}, "d_band_centre_of_the_bonded_atoms_when_clean_eV": -1.32, "largest_move_of_a_slab_atom_Å": 0.07, "wavenumbers_cm-1": "576i 78 179 233 372 515 624 864 1230 1325 1753 2893", "structure_Å": "C1 0.00 0.00 1.59; H2 1.47 -0.61 1.46; H3 -0.50 -0.63 2.36; O4 -0.04 1.26 1.78; Ru(s) 0.81 -0.72 -0.09; Ru(s) 0.54 1.94 -0.11"}}, "notes": ["No barrier was sought between the gas and its adsorbed state."], "run_times": ["a search for a fragment's poses with the learned potential PET-MAD (84 atoms): 333 s on 16 vCPUs (Intel Xeon).", "a search for a step's saddles with the learned potential PET-MAD (84 atoms): 683 s on 16 vCPUs (Intel Xeon).", "rev-vdW-DF2 search for a saddle and its ends in our DFT code, with the learned potential PET-MAD choosing the steps (84 atoms): 1,070 s on 16 vCPUs (AMD EPYC).", "rev-vdW-DF2 relaxation of a slab in our DFT code (80 atoms): 45 s on 16 vCPUs (AMD EPYC).", "rev-vdW-DF2 single point on a slab in our DFT code, with a search for lower electronic states, 3 runs (80 to 84 atoms): 29 to 562 s each on 16 vCPUs (AMD EPYC).", "r²SCAN+rVV10 single point on a slab in our DFT code, with a search for lower electronic states, 2 runs (80 to 84 atoms): 156 to 189 s each on 16 vCPUs (AMD EPYC).", "optB88-vdW single point on a slab in our DFT code, with a search for lower electronic states, 2 runs (80 to 84 atoms): 54 to 68 s each on 16 vCPUs (AMD EPYC).", "RPBE single point on a slab in our DFT code, with a search for lower electronic states, 2 runs (80 to 84 atoms): 37 to 68 s each on 16 vCPUs (AMD EPYC, Intel Xeon).", "searches for saddles and their ends with a learned potential, and not DFT (84 atoms): 15 s on one shared H100.", "rev-vdW-DF2 force constants of an adsorbate by finite differences in our DFT code (84 atoms): 674 s on 16 vCPUs (Intel Xeon)."]}